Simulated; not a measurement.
{"material": "A free film of monoclinic (P2₁/c) HfO2 with (001) faces, 6 layers of cations thick, in a 2×1 cell, at its crystal's own lattice, bare", "series": ["A free film of monoclinic (P2₁/c) HfO2 with (001) faces, 6 layers of cations thick, at its crystal's own lattice, bare. What changes is the cell, in which a larger one allows more reconstructions.", "A free film of a compound in the phase monoclinic (P2₁/c) with (001) faces, 6 layers of cations thick, in a 2×1 cell, at its crystal's own lattice, bare. What changes is the compound."], "method": "Plane-wave PAW DFT in VASP 6.6.1, with static nuclei and a 600 eV cutoff, on a neutral periodic film of Hf24O48 with 14 Å of vacuum and a dipole correction. It was cut from the crystal's r²SCAN+rVV10 structure (indexed on a cell of 5.087, 5.183 and 5.249 Å at 90.0°, 99.3° and 90.0°), with a face of 10.174 × 5.183 Å at 90.0°. Energies are on a 1×2 k-mesh that is shifted off Γ. Levels are on a 1×2 one with Γ, which can miss a band's edge, and so are HSE06's energies, as differences from r²SCAN+rVV10's. One-shot HSE06 is HSE06's energy and levels on r²SCAN+rVV10's orbitals, without self-consistency. There is no vibrational energy, substrate or electrode. The learned potential PET-MAD, with an electrostatic term of ours, relaxed 709 arrangements of a face on 2 cuts of the crystal, with the inside held, and then 51 whole films. It also relaxed 2 starts made from the forms that like films take at another thickness or strain, in a smaller cell or in a like compound. With steps from PET-MAD, r²SCAN+rVV10 relaxed 3 structures, and this is the lowest that keeps the phase. The others ended +0.10 and +0.12 eV from it. No larger cell was searched, and no other phase unless this film or a like one fell into it. Every atom was free, with no symmetry. The other functionals' values are single points on that structure and on its crystal's. By our own marks, a film keeps its phase if at most a twentieth of its middle layers' bonds break, as few are new, and as vectors they lie within 0.42 Å of the crystal's on average. A bond that moves by over 1.2 Å counts as broken.", "known_errors": ["r²SCAN+rVV10's bare surface energies, as means over Wulff shapes, against 17 measured on oxides, nearly all by calorimetry on powders: 28% off on average (our mark is 25%), and 7 are too large in size; the changes between them are 79% off (mark 50%), and 37 of 49 go the right way. This missed our marks. The measurements disagree too: monoclinic ZrO2 has 3.45 J/m² by its heat of solution (Radha et al., 2009), and 1.93 by that of adsorbing water (Drazin and Castro, 2015).", "r²SCAN+rVV10's shifts of the outer atoms, against 18 from diffraction on TiO2, Al2O3, MgO and ZnO: 64% off on average (our mark is 40%), and 12 are too large in size; 16 of 18 have the right sign. This missed our marks.", "The crystals' ionisation energies in HSE06, one-shot or self-consistent, against 9 from photoemission on oxides and GaN: 7% off on average (our mark is 10%), and 3 are too large in size; the changes between them are 71% off (mark 50%), and 24 of 27 go the right way. This missed our marks.", "A search with twice the effort, from another seed, found a lower form, by over 0.02 J/m², in 0 of 40 bare films that keep their phase. The largest gain was 0.00 J/m², or 0% of their mean surface energy.", "The records give the forms so found, but a film with no such start may have missed as much.", "In PBEsol, Quantum ESPRESSO's energies for each area differ from VASP's by 1.1% on average, in 82 of our bare films.", "On average over the 348 of our bare HfO2 films that had both, one-shot HSE06 differs from self-consistent HSE06 by 0.3% in the energy for each area, +0.05 eV (+0.6%) in the ionisation energy and +0.13 eV (+2.5%) in the gap.", "Another code, our DFT code, with its own PAW files, puts the polar, antipolar and tetragonal crystals' r²SCAN+rVV10 energies over the monoclinic's within 2.1 meV per cation of VASP's, and within 3.5%."], "thickness_at_the_crystal's_density_nm": 1.55, "r²SCAN+rVV10_phase": "Of the 84 bonds that its middle has as cut, it has broken 0, and it has made 0 new. As vectors they lie 0.12 Å from the crystal's. The coordination there is 6.6. So it keeps its phase.", "energies": {"about": "The film's energy over that of its crystal, for the area of its two faces, so it's their mean.", "surface_energy_J_per_m2": {"r²SCAN+rVV10": 2.033, "r²SCAN": 1.767, "PBEsol": 1.699, "LDA": 1.988, "one-shot HSE06": 1.616, "HSE06": 1.612, "spread_as_percent_of_the_main_value": 21}, "the_compound's_usual_phase": "monoclinic (P2₁/c)", "the_film's_energy_over_that_phase's_crystal_meV_per_cation": {"r²SCAN+rVV10": 557.6, "r²SCAN": 484.6, "PBEsol": 466.0, "LDA": 545.2, "one-shot HSE06": 443.3, "HSE06": 442.0}}, "r²SCAN+rVV10_stress": {"about": "The film's stress beyond its crystal's, as the mean of its two faces. It's positive where a face would shrink, and x is along the cell's first axis.", "surface_stress_N_per_m": {"xx": 3.13, "yy": 4.4, "xy": 5.72}}, "levels_eV": {"the_top's_vacuum_over_the_bottom's": {"r²SCAN+rVV10": 0.0, "r²SCAN": 0.0, "PBEsol": 0.0, "LDA": 0.0, "HSE06": 0.0}, "about_the_edges": "Against the vacuum beside each face. The film's own edges are its last filled and first empty levels, wherever in the film they lie. The crystal's edges are those of the bulk, placed by the mean potential at the middle layers' cations, so they leave out surface states and confinement.", "the_film's_own_edges": {"r²SCAN+rVV10": {"top": {"ionisation_energy": 7.4, "electron_affinity": 3.22}, "bottom": {"ionisation_energy": 7.4, "electron_affinity": 3.22}, "gap": 4.18}, "one-shot HSE06": {"top": {"ionisation_energy": 8.17, "electron_affinity": 2.78}, "bottom": {"ionisation_energy": 8.17, "electron_affinity": 2.78}, "gap": 5.39}, "HSE06": {"top": {"ionisation_energy": 8.11, "electron_affinity": 2.85}, "bottom": {"ionisation_energy": 8.11, "electron_affinity": 2.85}, "gap": 5.26}}, "the_crystal's_edges": {"r²SCAN+rVV10": {"top": {"ionisation_energy": 7.78, "electron_affinity": 3.23}, "bottom": {"ionisation_energy": 7.78, "electron_affinity": 3.23}, "gap": 4.55}, "one-shot HSE06": {"top": {"ionisation_energy": 8.52, "electron_affinity": 2.76}, "bottom": {"ionisation_energy": 8.52, "electron_affinity": 2.76}, "gap": 5.76}, "HSE06": {"top": {"ionisation_energy": 8.5, "electron_affinity": 2.84}, "bottom": {"ionisation_energy": 8.5, "electron_affinity": 2.84}, "gap": 5.66}}}, "r²SCAN+rVV10_structure": {"about": "Coordinations are Hoppe's effective ones, with their weighted bond lengths. An anion's charge is Bader's, with its hydrogens'. A face's anions are those down to 1.2 Å under its outer layer of cations.", "space_group_within_0.05_A": "P-1", "its_cut_leaves_two_like_faces": true, "the_crystal": {"coordination": 6.8, "bond_A": 2.125, "bader_charge_e": 2.65, "anions": ["8 O on 3 cations at 2.08 Å, -1.30 e", "8 O on 4 cations at 2.19 Å, -1.35 e"]}, "layers_of_cations_from_the_top": {"coordination": [4.9, 6.3, 6.6, 6.6, 6.3, 4.9], "bond_A": [2.054, 2.114, 2.121, 2.121, 2.114, 2.054], "bader_charge_e": [2.59, 2.65, 2.65, 2.65, 2.65, 2.59]}, "spacings_between_them_A": [2.631, 2.624, 2.618, 2.624, 2.631], "their_changes_from_the_crystal's_percent": [1.6, 1.3, 1.1, 1.3, 1.6], "each_face's_anions_and_any_foreign_ones_inside": {"top": ["4 O on 2 cations at 2.03 Å, -1.28 e", "2 O on 3 cations at 2.04 Å, -1.27 e", "2 O on 4 cations at 2.23 Å, -1.36 e"], "bottom": ["4 O on 2 cations at 2.03 Å, -1.28 e", "2 O on 3 cations at 2.04 Å, -1.27 e", "2 O on 4 cations at 2.23 Å, -1.36 e"]}, "cell_A": [[10.174, 0.0, 0.0], [0.0, 5.183, 0.0], [0.0, 0.0, 29.2]], "fractional_positions": {"O": "0.1851 0.7080 0.7600; 0.6851 0.7080 0.7600; 0.9584 0.1957 0.7485; 0.4584 0.1957 0.7485; 0.9266 0.7020 0.7032; 0.4266 0.7020 0.7032; 0.2287 0.2525 0.6896; 0.7287 0.2525 0.6896; 0.6936 0.7664 0.6721; 0.1936 0.7664 0.6721; 0.5014 0.3206 0.6549; 0.0014 0.3206 0.6549; 0.9568 0.8182 0.6149; 0.4568 0.8182 0.6148; 0.7723 0.2532 0.5959; 0.2723 0.2532 0.5959; 0.7275 0.7410 0.5842; 0.2275 0.7410 0.5842; 0.5437 0.1777 0.5638; 0.0437 0.1777 0.5638; 0.4968 0.6770 0.5260; 0.9968 0.6770 0.5260; 0.8143 0.2438 0.5052; 0.3143 0.2438 0.5052; 0.7681 0.7559 0.4948; 0.2681 0.7559 0.4948; 0.5857 0.3228 0.4740; 0.0857 0.3228 0.4740; 0.5386 0.8220 0.4362; 0.0386 0.8220 0.4362; 0.8549 0.2588 0.4158; 0.3549 0.2588 0.4158; 0.8101 0.7466 0.4041; 0.3100 0.7466 0.4041; 0.6255 0.1816 0.3851; 0.1255 0.1816 0.3851; 0.0809 0.6792 0.3451; 0.5809 0.6792 0.3451; 0.8887 0.2334 0.3279; 0.3887 0.2334 0.3279; 0.8536 0.7473 0.3104; 0.3536 0.7473 0.3104; 0.6557 0.2977 0.2968; 0.1557 0.2977 0.2968; 0.1239 0.8039 0.2515; 0.6239 0.8039 0.2515; 0.8972 0.2917 0.2400; 0.3972 0.2917 0.2400", "Hf": "0.8054 0.9540 0.7289; 0.3054 0.9540 0.7289; 0.5737 0.4656 0.7207; 0.0737 0.4657 0.7207; 0.8382 0.5428 0.6412; 0.3382 0.5428 0.6412; 0.6175 0.0441 0.6281; 0.1175 0.0441 0.6281; 0.8789 0.9562 0.5518; 0.3789 0.9562 0.5518; 0.1612 0.4575 0.5378; 0.6612 0.4575 0.5378; 0.9212 0.5422 0.4622; 0.4212 0.5422 0.4622; 0.7035 0.0435 0.4482; 0.2035 0.0435 0.4482; 0.9649 0.9558 0.3719; 0.4649 0.9558 0.3719; 0.7442 0.4570 0.3588; 0.2442 0.4570 0.3588; 0.5085 0.5340 0.2793; 0.0085 0.5340 0.2793; 0.7769 0.0457 0.2711; 0.2769 0.0457 0.2711"}}, "run_times": ["a crystal's r²SCAN+rVV10 relaxation in VASP, with steps from PET-MAD (12 atoms): 473 s on 16 vCPUs (AMD EPYC).", "a search of the faces with the learned potential PET-MAD, 5 runs (36 to 72 atoms): 132 to 425 s each on 16 vCPUs (AMD EPYC, Intel Xeon).", "a film's r²SCAN+rVV10 relaxation in VASP, with steps from PET-MAD, 4 runs (36 to 72 atoms): 607 to 1,335 s each on 16 vCPUs (AMD EPYC, Intel Xeon).", "relaxations with the learned potential PET-MAD, 3 runs (36 to 72 atoms): 27 to 33 s each on 8 vCPUs (AMD EPYC).", "a film's single points in VASP, in r²SCAN+rVV10, r²SCAN, PBEsol and the LDA, with Bader's charges by critic2 (72 atoms): 1,554 s on 16 vCPUs (AMD EPYC).", "a film's one-shot HSE06 single point in VASP, after one in r²SCAN+rVV10 (72 atoms): 994 s on 16 vCPUs (AMD EPYC).", "a film's HSE06 single point in VASP, after one in r²SCAN+rVV10 (72 atoms): 4,787 s on 32 vCPUs (AMD EPYC).", "a crystal's single points in VASP, in r²SCAN+rVV10, r²SCAN, PBEsol and the LDA, with Bader's charges by critic2 (24 atoms): 471 s on 8 vCPUs (AMD EPYC).", "a crystal's one-shot HSE06 single point in VASP, after one in r²SCAN+rVV10 (24 atoms): 163 s on 16 vCPUs (AMD EPYC).", "a crystal's HSE06 single point in VASP, after one in r²SCAN+rVV10, 2 runs (12 to 24 atoms): 583 to 702 s each on 32 vCPUs (AMD EPYC).", "a crystal's single points in VASP, in r²SCAN+rVV10, r²SCAN, PBEsol and the LDA, with Bader's charges by critic2 (12 atoms): 176 s on 16 vCPUs (AMD EPYC).", "a crystal's one-shot HSE06 single point in VASP, after one in r²SCAN+rVV10 (12 atoms): 135 s on 8 vCPUs (AMD EPYC)."]}